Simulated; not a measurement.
{"formula": "VCoPt6", "space_group": "P4/mmm", "property": "relaxed structure and formation energy", "method": {"name": "r²SCAN", "program": "our DFT code", "known_error": "On magnetic metals in our tests, it missed measured formation enthalpies by 0.08 eV per atom and volumes by 2% on average. Its competing phases and elements may have used any of our builds. Put on one zero, their energies agreed within 0.13 meV per atom in nine of ten, but about one magnetic run in fifty ended in another state."}, "notes": ["A learned potential took the relaxation's first steps, and DFT finished it. No distortion of lower symmetry was looked for, except any that an order of spins or orbitals brings, so the crystal may be unstable against one.", "The values with spin–orbit coupling rest on a further run, with no atom moved and the spins started along c. All the others leave it out. In our tests on six compounds, our DFT code and VASP differed by 0.01 eV per atom on average in the coupling's effect on the formation energy.", "The hull is built from a list of measured and predicted phases of these elements, in the same method. Most of those were relaxed by a learned potential and then loosely by DFT, which in a few left the potential's cell as it was.", "In our tests the cohesive energies of 22 transition metals missed by 0.4 eV per atom on average, and a compound carries its elements' errors in proportion.", "The states at the Fermi level are averaged over about 0.1 eV.", "A label such as Pt1 counts that element's sites, in the structure's order.", "The formation energy is relative to bcc V, ferromagnetic fcc Co (lower in r²SCAN than its usual form) and fcc Pt.", "Our list of phases has no other structure of this formula, so none was compared.", "r²SCAN puts the magnetic metals Cr, Fe and Co too low in energy beside many of their compounds, so one that has been made can seem unstable, most of all where that element is among its competing phases. In our tests, the formation energies of CoSb, Co₂P, Zr₂Co, HfCo₂, FeGe, FeSi and Cr₃Si lay about 0.1 to 0.2 eV per atom above measured ones, but those of Pt's alloys with Cr or Fe (CrPt₃, FePt, FePt₃ and Fe₃Pt) lay about as far below.", "r²SCAN can give a metal moments that are too large, or that the real one lacks, and can choose the wrong order."], "values": {"formation_energy_eV_per_atom": -0.352, "energy_above_hull_meV_per_atom": 0, "cohesive_energy_eV_per_atom": 5.79, "band_gap_eV": 0.0, "states_at_fermi_level_per_eV_per_atom": 0.84, "unenhanced_sommerfeld_coefficient_mJ_per_K2_per_mol_of_atoms": 1.97, "density_g_per_cm3": 18.22, "volume_Å3_per_atom": 14.59, "magnetic_order": "antiferromagnetic", "kind_of_order_is_decided_in_this_method": true, "net_moment_μB_per_formula_unit": 0.0, "formation_energy_with_spin_orbit_eV_per_atom": -0.335, "band_gap_with_spin_orbit_eV": 0.0, "states_at_fermi_level_with_spin_orbit_per_eV_per_atom": 0.83, "dimensions_of_bonding": 3, "is_polar": false, "nearest_neighbours_Å": {"Pt–Pt": 2.72, "V–Pt": 2.73, "Co–Pt": 2.75}, "neighbours": {"V": "12 Pt (8 at 2.73 and 4 at 2.75 Å) [cuboctahedron]", "Co": "12 Pt at 2.75 Å [cuboctahedron]", "Pt1": "8 Pt at 2.74 Å, 2 V at 2.75 Å and 2 Co at 2.75 Å [cuboctahedron]", "Pt2": "8 Pt (2 at 2.72, 4 at 2.74 and 2 at 2.77 Å), 2 V at 2.73 Å and 2 Co at 2.75 Å [cuboctahedron]"}, "shortest_distances_of_other_pairs_Å": {"V–V": 3.87, "Co–Co": 3.87, "V–Co": 3.89}, "lowest_mixture_of_other_formulas": [{"formula": "VCo2Pt6", "space_group": "Fmmm", "share_of_atoms": 0.562, "formation_energy_eV_per_atom": -0.339, "structure_is_by_analogy": true}, {"formula": "VPt5", "space_group": "Cmmm", "share_of_atoms": 0.25, "formation_energy_eV_per_atom": -0.39, "structure_is_from": "Alexandria"}, {"formula": "VPt8", "space_group": "I4/mmm", "share_of_atoms": 0.188, "formation_energy_eV_per_atom": -0.294, "structure_is_from": "the Materials Project"}], "energy_above_that_mixture_meV_per_atom": -9}, "structure": {"cell": {"a": 5.495, "c": 3.866}, "sites": [["V", "1a", 0, 0, 0], ["Co", "1c", 0.5, 0.5, 0], ["Pt", "2f", 0, 0.5, 0], ["Pt", "4k", 0.2477, 0.2477, 0.5]], "relaxed_in": "r²SCAN", "before_relaxation": {"source": "a calculated one from the Alexandria database", "space_group": "P4/mmm", "cell": {"a": 5.527, "c": 3.881}, "sites": [["V", "1a", 0, 0, 0], ["Co", "1c", 0.5, 0.5, 0], ["Pt", "2f", 0, 0.5, 0], ["Pt", "4k", 0.2477, 0.2477, 0.5]]}}, "run_times": {"relaxation_and_ground_state": ["The learned potential PET-OMat, first guess at the structure, which DFT may not use (8 atoms): 8 s on 4 vCPUs (AMD EPYC).", "Our DFT code, r²SCAN single point, 9 runs: from 7 s (8 atoms, 300 k-points, light settings) to 35 s (8 atoms, 784 k-points, spin-polarised) on 4 vCPUs (AMD EPYC), summing to 2.7 min.", "Our DFT code, r²SCAN single point, 8 runs (spin-polarised): from 13 s (16 atoms, 160 k-points, light settings) to 39 s (32 atoms, 200 k-points) on 16 vCPUs (AMD EPYC), summing to 3.8 min.", "Our DFT code, r²SCAN relaxation, 4 runs (spin-polarised): from 11 s (8 atoms, 320 k-points, 4 steps) to 46 s (16 atoms, 192 k-points, 5 steps) on 16 vCPUs (AMD EPYC), summing to 2.0 min.", "Our DFT code, r²SCAN single point (16 atoms, 192 k-points, spin-polarised, light settings): 4.0 min on 16 vCPUs (AMD EPYC).", "Our DFT code, r²SCAN single point with band energies (32 atoms, 200 k-points, bands at 58 k-points, spin-polarised): 71 s on 16 vCPUs (AMD EPYC).", "Our DFT code, r²SCAN single point with density of states (32 atoms, 54 k-points, 432-point k-mesh for the density of states, spin-polarised): 43 s on 16 vCPUs (AMD EPYC).", "Our DFT code, r²SCAN+SOC single point with density of states (32 atoms, 54 k-points, 432-point k-mesh for the density of states): 3.3 min on 16 vCPUs (AMD EPYC).", "Together these used 4.2 vCPU-hours."]}}